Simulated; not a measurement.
{"formula": "Ba2LuPaO6", "space_group": "Fm-3m", "property": "relaxed structure and formation energy", "method": {"name": "r²SCAN", "program": "dft", "known_error": "On compounds of Pa to Cm in our tests, with or without rVV10, it missed over 50 measured formation enthalpies by 0.07 to 0.08 eV per atom and 147 volumes by 2.2% on average. Its competing phases and elements may have used any of our builds. Put on one zero, their energies agreed within 0.13 meV per atom in nine of ten, but about one magnetic run in fifty ended in another state."}, "notes": ["A learned potential took the relaxation's first steps, and DFT finished it. No distortion of lower symmetry was looked for, except any that an order of spins or orbitals brings, so the crystal may be unstable against one.", "The values with spin–orbit coupling rest on a further run, with no atom moved. All the others leave it out. With Pa to Cm we haven't tested the coupling's effect on the formation energy against measurement, and it can differ much between functionals and between programs.", "The hull is built from a list of measured and predicted phases of these elements, in the same method. Most of those were relaxed by a learned potential and then loosely by DFT, which in a few left the potential's cell as it was.", "In our tests the cohesive energies of Th to Cm missed by up to 1 eV per atom.", "The formation energy is relative to bcc Ba, hcp Lu (ferromagnetic in r²SCAN, unlike the real metal; the moments lower that metal by about 25 meV per Lu atom), tetragonal Pa and O₂ molecules.", "Few compounds of Pa have been made, so a missing competing phase is likelier than usual.", "Protactinium has no stable isotope, so this crystal is radioactive.", "Where empty 5f levels set the gap, that in r²SCAN can be far narrower than a hybrid functional's, and we haven't tested it against measurement.", "With spin–orbit coupling a gap in r²SCAN is usually too narrow, so it needn't be nearer the real one than the gap without."], "values": {"formation_energy_eV_per_atom": -3.626, "energy_above_hull_meV_per_atom": 20, "cohesive_energy_eV_per_atom": 6.81, "band_gap_eV": 3.62, "gap_is_direct": true, "least_direct_gap_eV": 3.62, "density_g_per_cm3": 7.78, "volume_Å3_per_atom": 16.58, "magnetic_order": "none", "formation_energy_with_spin_orbit_eV_per_atom": -3.637, "band_gap_with_spin_orbit_eV": 3.29, "least_direct_gap_with_spin_orbit_eV": 3.3, "dimensions_of_bonding": 3, "is_polar": false, "nearest_neighbours_Å": {"Pa–O": 2.17, "Lu–O": 2.19, "Ba–O": 3.08}, "neighbours": {"Ba": "12 O at 3.08 Å [BaO₁₂ cuboctahedron]", "Lu": "6 O at 2.19 Å [LuO₆ octahedron]", "Pa": "6 O at 2.17 Å [PaO₆ octahedron]", "O": "1 Pa at 2.17 Å, 1 Lu at 2.19 Å and 4 Ba at 3.08 Å"}, "shortest_distances_of_other_pairs_Å": {"Ba–Lu": 3.78, "Ba–Pa": 3.78}, "lowest_mixture_of_other_formulas": [{"formula": "Ba4Pa2O9", "space_group": "P2_1/c", "share_of_atoms": 0.75, "formation_energy_eV_per_atom": -3.489, "structure_is_by_analogy": true}, {"formula": "Lu2O3", "space_group": "Ia-3", "share_of_atoms": 0.25, "formation_energy_eV_per_atom": -3.86, "structure_is_from": "the Materials Project"}], "energy_above_that_mixture_meV_per_atom": -44}, "structure": {"cell": {"a": 8.721}, "sites": [["Ba", "8c", 0.25, 0.25, 0.25], ["Lu", "4a", 0, 0, 0], ["Pa", "4b", 0.5, 0.5, 0.5], ["O", "24e", 0.2514, 0, 0]], "relaxed_in": "r²SCAN", "before_relaxation": {"source": "a guess, made by putting other elements into another crystal's structure, and relaxing or resizing it with learned potentials", "space_group": "Fm-3m", "cell": {"a": 8.688}, "sites": [["Ba", "8c", 0.25, 0.25, 0.25], ["Lu", "4a", 0, 0, 0], ["Pa", "4b", 0.5, 0.5, 0.5], ["O", "24e", 0.2504, 0, 0]]}}, "notes_on_the_results": {"notes": ["Through its 12 O, Ba shares faces with 6 Ba, 4 Lu and 4 Pa, and corners with 12 Ba. Through its 6 O, Lu shares faces with 8 Ba, and corners with 6 Pa. Through its 6 O, Pa shares faces with 8 Ba, and corners with 6 Lu.", "The crystal lies 20 meV per atom above another structure of this formula, one from our own calculations in space group I4/m. That structure has a formation energy of −3.646 eV per atom and 16.4 Å³ per atom, and is listed with 10 atoms in its primitive cell. On its own mesh of k-points, that structure's gap is 3.6 eV in r²SCAN.", "The relaxed crystal is itself among the listed phases, one built by analogy with a form of Ba₂TmPaO₆.", "No moments survive from a start with parallel spins.", "The band gap is direct, at X. The conduction bands are as low at L, to within 0.01 eV."]}, "run_times": {"relaxation_and_ground_state": ["The learned potential PET-MAD, first guess at the structure, which DFT may not use (10 atoms): 12 s on 4 vCPUs (AMD EPYC).", "r²SCAN single point, 3 runs (10 atoms): from 5 s (6×6×6 k-mesh) to 9 s (4×4×4 k-mesh, spin-polarised) on 4 vCPUs, summing to 22 s.", "r²SCAN relaxation (10 atoms, 4×4×4 k-mesh, 5 steps): 21 s on 4 vCPUs (Intel Xeon).", "r²SCAN single point with band energies, 3 runs (10 atoms, 4×4×4 k-mesh): from 6 s (bands at 32 k-points) to 13 s (bands at 27 k-points) on 4 vCPUs, summing to 28 s.", "r²SCAN+SOC single point with band energies (10 atoms, 4×4×4 k-mesh, bands at 7 k-points): 21 s on 4 vCPUs (Intel Xeon).", "r²SCAN+SOC single point with band energies (10 atoms, 4×4×4 k-mesh, with a search for the band edges over many further k-points): 11 s on 16 vCPUs (Intel Xeon).", "Together these used 9.9 vCPU-minutes."]}}